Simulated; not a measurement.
{"formula": "AgC2O2", "space_group": "P2_1/c", "property": "band gap", "method": {"name": "HSE06, without phonons or spin–orbit coupling, but for the values that name the coupling", "program": "dft", "known_error": "In our tests on 80 compounds of Cu or Ag, HSE06 missed the measured gap by 0.35 eV on average, and was usually too narrow."}, "notes": ["Coordinates of k are in the reciprocal axes of the conventional cell."], "caution": "The crystal's structure or ground state is in some doubt; see the notes after the results.", "values": {"band_gap_eV": 2.78, "gap_type": "indirect", "valence_top_at": "zone-boundary point k = (0, 0.5, 0.5)", "conduction_bottom_at": "Γ", "least_direct_gap_eV": 2.86, "least_direct_gap_at": "Γ", "band_gap_with_spin_orbit_eV": 2.77}, "structure": {"cell": {"a": 3.283, "b": 6.534, "c": 11.193, "beta": 79.29}, "sites": [["Ag", "4e", 0.387, 0.0198, 0.3356], ["C", "4e", 0.0158, 0.5457, 0.5875], ["C", "4e", 0.1143, 0.1426, 0.0172], ["O", "4e", 0.0271, 0.6148, 0.6916], ["O", "4e", 0.2539, 0.1824, 0.53]], "relaxed_in": "r²SCAN+rVV10", "starting_structure": "a calculated one from the Materials Cloud three-dimensional crystals database, as copied in the data set Massive Atomic Diversity"}, "ground_state": {"method": "r²SCAN+rVV10", "program": "dft", "energy_above_hull_meV_per_atom": 432, "band_gap_eV": 1.57, "magnetic_order": "none"}, "notes_on_the_results": {"notes": ["The gap with spin–orbit coupling is HSE06's, less the 0.01 eV that the coupling takes from the gap in r²SCAN on this structure.", "The remaining notes are on the crystal's structure and ground state.", "The crystal's relaxation moved far from the starting structure.", "The crystal's strongest bonds, judged by their lengths, formed layers before its relaxation, and now form a three-dimensional network.", "Another structure of this formula, one from the Materials Project in space group C2/c, lies 8 meV per atom below the crystal."]}, "run_times": {"this_property": ["HSE06 single point with band energies (20 atoms, 42 k-points, bands at 8 k-points): 35 s on 16 vCPUs (Intel Xeon).", "r²SCAN single point (20 atoms, 42 k-points): 3 s on 16 vCPUs (AMD EPYC).", "r²SCAN single point (20 atoms, 180 k-points): 21 s on 4 vCPUs (Intel Xeon 6975P-C).", "r²SCAN single point with band energies, 2 runs (20 atoms, 42 k-points): 7 s (bands at 15 k-points) and 24 s (bands at 112 k-points) on 4 vCPUs.", "r²SCAN+SOC single point with band energies (20 atoms, 42 k-points, with a search for the band edges over many further k-points): 14 s on 16 vCPUs (AMD EPYC).", "Together these used 17 vCPU-minutes.", "Of these, the runs added for a study of the band edges with spin–orbit coupling (methods run: r²SCAN, r²SCAN+SOC) used 8.0 vCPU-minutes.", "A calculation may also rest on runs that weren't added for it."]}}